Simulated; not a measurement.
{"formula": "TaPd15Sn4", "space_group": "P4/mmm", "property": "Bader charges", "method": {"name": "r²SCAN, with Bader's analysis of the density", "program": "our DFT code", "known_error": "In our tests on over 100 crystals, our DFT code's and VASP's mean charges of an element differed by 0.01 e in the median, and by about 0.3 e at most, in perchlorates, where our DFT code's match a calculation with all the electrons."}, "notes": ["Sites are numbered by element in the order of the structure's list, and are given only where an element's atoms differ by 0.05 e or more.", "A Bader charge is not an oxidation state: in a salt it's usually smaller, and in an alloy it also counts how the atoms share the space.", "Our own script averages the atoms' charges, and gives any maximum of the density on a bond between two like atoms of a non-metal or metalloid to those atoms.", "Electrons between the atoms, as in an electride, count as an atom's unless the density has a maximum there.", "The values leave out spin–orbit coupling."], "structure": {"cell": {"a": 3.984, "c": 19.977}, "sites": [["Ta", "1a", 0, 0, 0], ["Pd", "1c", 0.5, 0.5, 0], ["Pd", "2e", 0, 0.5, 0.5], ["Pd", "2h", 0.5, 0.5, 0.1959], ["Pd", "2h", 0.5, 0.5, 0.3987], ["Pd", "4i", 0, 0.5, 0.0941], ["Pd", "4i", 0, 0.5, 0.2984], ["Sn", "2g", 0, 0, 0.2014], ["Sn", "2g", 0, 0, 0.4004]], "relaxed_in": "r²SCAN", "starting_structure": "a calculated one from the Alexandria database"}, "values": {"mean_charges_e": {"Ta": 1.65, "Pd": -0.33, "Sn": 0.84}, "charges_of_unlike_sites_e": {"Pd1": -0.44, "Pd2": -0.29, "Pd3": -0.32, "Pd4": -0.3, "Pd5": -0.39, "Pd6": -0.3}, "mean_basin_volumes_Å3": {"Ta": 12.8, "Pd": 16.1, "Sn": 15.7}}, "ground_state": {"method": "r²SCAN", "program": "our DFT code", "energy_above_hull_meV_per_atom": 0, "magnetic_order": "none"}, "run_times": {"this_property": ["Our DFT code, r²SCAN single point with Bader charges (20 atoms, 676 k-points): 54 s on 16 vCPUs (Intel Xeon)."]}}